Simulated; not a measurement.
{"material": "amorphous HfO₂", "defect": "Tl in place of Hf", "method": "These results are calculated by density functional theory, in the hybrid HSE06 unless a key names another functional. The film is modelled by 6 periodic cells, with no surface, which were chosen from 12 for a low energy and a wide gap. First the learned potential PET-MAD-S 1.6 quenched them from the melt at about 70 K/ps, with springs to keep hot anions from pairing. r²SCAN then aged each by keeping whichever of over 100 local disturbances lowered it, and r²SCAN+rVV10 relaxed it to zero stress. Plain r²SCAN then relaxed its atoms once more. Each site is a random Hf atom of a cell. The film only relaxes about the defect, and isn't melted or annealed with it, so an impurity that was there during growth may be bonded otherwise. Our plane-wave PAW DFT code relaxed each charge at fixed volume and spin, first in r²SCAN (500 eV) from distorted starts and from the neighbouring charges' structures, and then in HSE06 (450 eV) from the best of those, at Γ. Spin–orbit coupling and zero-point motion are left out. Charged cells have Kumagai and Oba's correction, and vertical levels that of Gake et al., both in our own code, with the film's dielectric constants from perturbation theory in r²SCAN, at Γ in one to three of its cells.", "known_error": "In our tests, mostly on vacancies, H and main-group guests in oxides and nitrides, a site's thermodynamic level in HSE06 moved by 0.05 eV in VASP at the same structures (root mean square), by 0.2 in a cell four times as large, and by 0.2 with 60% more starts, which moved a mean of six sites by 0.1. Most hardly moved, and a few by 1 eV or more. Those starts moved HSE06's vertical levels by 0.4 eV, and formation energies in both HSE06 and r²SCAN by 0.2, apart from two sites in Si₃N₄. Where we compared them, HSE06's gaps of such cells lay from about 1.5 eV under measured ones (SiO₂ and AlN) to about 1 over (Nb₂O₅), so whether a level near an edge is in a real film's gap isn't settled.", "check_against_measurements": "In HSE06, eleven vertical levels in amorphous oxides were 0.9 eV from measured absorption, photoemission and detrapping energies (root mean square), which misses our bar of 0.6, though an absorption also has the attraction that these leave out. The error in a change was 1.2 eV, against 2.1 for predicting none. HSE06's thermodynamic levels in two silicate glasses failed against redox potentials in melts: under 80% of pairs were in order, and changes were worse than predicting none. A melt compensates each charge and these cells don't, and the errors follow the defect's charge, by about 1 eV for each unit.", "definitions": "A level is the Fermi level at which two relaxed charges are equal in energy, whatever barrier lies between them. A vertical level keeps the atoms of its first charge, and has no attraction between electron and hole. Each method's edges are its own highest filled and lowest empty levels of the same cell with nothing added. They can be tail states, and they and the film's own traps can lie on the miscoordinated atoms that a fast quench leaves. U is the level at which a charge gains an electron less that at which it loses one. It is given only at sites where every carrier is on or beside the defect, and the spin on the Tl changes in both steps with no bond between anions made or broken, so its mean needn't be the difference of the mean levels. A carrier counts as spread if under about half of it lies in a sphere of 15 atoms' volume. So small a cell can't hold a shallow, hydrogen-like state. A state with no unpaired electron is spin-restricted. Each method has its own state of each charge, which is the lowest that it found, except that one with a spread carrier has to be 0.7 eV lower to count, and one with a carrier trapped elsewhere 0.5 eV. Charges that weren't tried can be lower, as the film itself can trap further carriers. A bond is any contact within 0.45 Å of the covalent radii's sum that no third atom bridges at over 80°. Formation energies have the Fermi level at the method's own valence edge, and exchange atoms with hcp Tl and hcp Hf. They leave out what the glass itself gained, where undoing the defect shows a gain. If the Tl held all the change, its formal valence would be the charge plus 4.", "charges_tried": ["0", "−1", "−2", "−3"], "sites": 6, "levels": [{"charges": "0/−1", "above_valence_edge_in_hse06_ev": {"mean": 1.1, "standard_deviation": 0.35, "sites": 6}, "below_conduction_edge_in_hse06_ev": {"mean": 4.51, "standard_deviation": 0.34, "sites": 6}, "above_valence_edge_by_site_in_hse06_ev": [1.08, 0.73, 0.99, 0.92, 1.13, 1.77], "above_valence_edge_where_all_carriers_are_on_or_beside_the_defect_in_hse06_ev": {"mean": 0.93, "standard_deviation": 0.2, "sites": 3}, "above_valence_edge_in_r2scan_ev": {"mean": 0.45, "standard_deviation": 0.33, "sites": 6}, "notes_on_hse06": ["At 3 of the 6 sites a carrier lies mainly on the film's atoms beyond the defect's first neighbours at charge 0, in a trap that the film has anyway or that the defect made.", "At 3 of the 6 sites the spin changes on the atoms beside the Tl, and hardly on the Tl itself."]}, {"charges": "−1/−2", "above_valence_edge_in_hse06_ev": {"mean": 3.99, "standard_deviation": 0.3, "sites": 6}, "below_conduction_edge_in_hse06_ev": {"mean": 1.63, "standard_deviation": 0.3, "sites": 6}, "above_valence_edge_by_site_in_hse06_ev": [4.34, 3.58, 3.97, 4.03, 3.71, 4.3], "above_valence_edge_in_r2scan_ev": {"mean": 3.1, "standard_deviation": 0.3, "sites": 6}}, {"charges": "−2/−3", "above_valence_edge_in_hse06_ev": {"mean": 2.91, "standard_deviation": 0.58, "sites": 6}, "below_conduction_edge_in_hse06_ev": {"mean": 2.7, "standard_deviation": 0.65, "sites": 6}, "above_valence_edge_by_site_in_hse06_ev": [3.69, 3.0, 2.36, 2.93, 2.15, 3.36], "above_valence_edge_in_r2scan_ev": {"mean": 2.07, "standard_deviation": 0.57, "sites": 6}}, {"charges": "−1/−3", "above_valence_edge_in_hse06_ev": {"mean": 3.45, "standard_deviation": 0.41, "sites": 6}, "below_conduction_edge_in_hse06_ev": {"mean": 2.17, "standard_deviation": 0.45, "sites": 6}, "above_valence_edge_by_site_in_hse06_ev": [4.02, 3.29, 3.16, 3.48, 2.93, 3.83], "above_valence_edge_in_r2scan_ev": {"mean": 2.59, "standard_deviation": 0.41, "sites": 6}}], "vertical_levels": [{"from_charge": "0", "to_charge": "−1", "above_valence_edge_in_hse06_ev": {"mean": 2.61, "standard_deviation": 0.24, "sites": 3}, "below_conduction_edge_in_hse06_ev": {"mean": 2.96, "standard_deviation": 0.37, "sites": 3}, "above_valence_edge_by_site_in_hse06_ev": [null, 2.89, null, 2.49, 2.45, null], "notes_on_hse06": ["At 3 of the 6 sites there is no value, as a carrier lay away from the defect, the orbital nearest the gap wasn't the defect's, the changed state wasn't found on it, or a calculation failed. The mean leaves such sites out."]}, {"from_charge": "−1", "to_charge": "0", "above_valence_edge_in_hse06_ev": {"mean": 0.19, "standard_deviation": 0.19, "sites": 2}, "below_conduction_edge_in_hse06_ev": {"mean": 5.48, "standard_deviation": 0.26, "sites": 2}, "above_valence_edge_by_site_in_hse06_ev": [null, null, null, null, 0.05, 0.32], "notes_on_hse06": ["At 4 of the 6 sites there is no value, as a carrier lay away from the defect, the orbital nearest the gap wasn't the defect's, the changed state wasn't found on it, or a calculation failed. The mean leaves such sites out."]}, {"from_charge": "−1", "to_charge": "−2", "above_valence_edge_in_hse06_ev": {"mean": 5.35, "standard_deviation": 0.23, "sites": 6}, "below_conduction_edge_in_hse06_ev": {"mean": 0.27, "standard_deviation": 0.2, "sites": 6}, "above_valence_edge_by_site_in_hse06_ev": [5.58, 4.94, 5.32, 5.38, 5.31, 5.56]}, {"from_charge": "−2", "to_charge": "−1", "above_valence_edge_in_hse06_ev": {"mean": 2.34, "standard_deviation": 0.6, "sites": 6}, "below_conduction_edge_in_hse06_ev": {"mean": 3.28, "standard_deviation": 0.66, "sites": 6}, "above_valence_edge_by_site_in_hse06_ev": [2.98, 2.25, 1.67, 2.64, 1.59, 2.89]}, {"from_charge": "−2", "to_charge": "−3", "above_valence_edge_in_hse06_ev": {"mean": 4.47, "standard_deviation": 0.55, "sites": 6}, "below_conduction_edge_in_hse06_ev": {"mean": 1.15, "standard_deviation": 0.6, "sites": 6}, "above_valence_edge_by_site_in_hse06_ev": [5.06, 4.3, 3.82, 4.71, 3.88, 5.02]}, {"from_charge": "−3", "to_charge": "−2", "above_valence_edge_in_hse06_ev": {"mean": 1.37, "standard_deviation": 0.57, "sites": 6}, "below_conduction_edge_in_hse06_ev": {"mean": 4.25, "standard_deviation": 0.62, "sites": 6}, "above_valence_edge_by_site_in_hse06_ev": [2.32, 1.8, 1.08, 0.97, 0.85, 1.2]}], "u_by_charge_in_hse06_ev": {"−2": {"mean": -1.07, "standard_deviation": 0.44, "sites": 6}}, "states_in_hse06": [{"charge": "0", "sites_by_where_its_carriers_lie": {"some trapped elsewhere in the film": 3, "on or beside the defect": 3}, "sites_where_it_is_the_lowest_of_the_charges_tried_somewhere_in_the_gap": 6, "sites_by_unpaired_electrons": {"1": 6}, "sites_by_element_with_most_spin": {"O": 6}, "the_guests_spin_and_bonds_are_of": "the 3 of these sites with no carrier elsewhere", "spin_on_the_added_Tl_where_the_state_has_unpaired_electrons": {"mean": 0.0, "standard_deviation": 0.0, "sites": 3}, "bonds_of_the_added_Tl": {"O": {"mean_number": 6.0, "mean_length_angstrom": 2.25}}, "formation_energy_in_r2scan_ev": {"mean": 10.45, "standard_deviation": 0.23, "sites": 6}}, {"charge": "−1", "sites_where_it_is_the_lowest_of_the_charges_tried_somewhere_in_the_gap": 6, "sites_by_unpaired_electrons": {"0": 6}, "bonds_of_the_added_Tl": {"O": {"mean_number": 6.0, "mean_length_angstrom": 2.24}}, "formation_energy_in_r2scan_ev": {"mean": 10.9, "standard_deviation": 0.33, "sites": 6}}, {"charge": "−2", "sites_by_where_its_carriers_lie": {"on or beside the defect": 6}, "sites_where_it_is_the_lowest_of_the_charges_tried_somewhere_in_the_gap": 0, "sites_by_unpaired_electrons": {"1": 6}, "sites_by_element_with_most_spin": {"Tl": 6}, "spin_on_the_added_Tl_where_the_state_has_unpaired_electrons": {"mean": 0.42, "standard_deviation": 0.03, "sites": 6}, "bonds_of_the_added_Tl": {"O": {"mean_number": 5.0, "mean_length_angstrom": 2.35}}, "formation_energy_in_r2scan_ev": {"mean": 14.0, "standard_deviation": 0.57, "sites": 6}}, {"charge": "−3", "sites_by_where_its_carriers_lie": {"on or beside the defect": 6}, "sites_where_it_is_the_lowest_of_the_charges_tried_somewhere_in_the_gap": 6, "sites_by_unpaired_electrons": {"0": 6}, "bonds_of_the_added_Tl": {"O": {"mean_number": 2.7, "mean_length_angstrom": 2.43}, "Hf": {"mean_number": 0.8, "mean_length_angstrom": 3.12}}, "formation_energy_in_r2scan_ev": {"mean": 16.08, "standard_deviation": 1.0, "sites": 6}}], "film": {"cells": 6, "atoms_in_a_cell": {"Hf": 36, "O": 72}, "atoms_of_all_its_cells_by_number_of_bonds_in_r2scan": {"Hf": {"5": 4, "6": 77, "7": 113, "8": 20, "9": 2}, "O": {"2": 9, "3": 265, "4": 152, "5": 6}}, "density_in_r2scan_rvv10_g_per_cm3": 9.64, "static_dielectric_constant_in_r2scan": 19.14, "electronic_dielectric_constant_in_r2scan": 4.52, "gap_in_hse06_ev": 5.62, "gap_in_r2scan_ev": 4.49, "cells_found_to_trap_one_hole_stably_with_nothing_added_in_hse06": "6 of 6", "level_of_that_hole_above_valence_edge_in_hse06_ev": {"mean": 1.0, "standard_deviation": 0.14, "sites": 6}, "cells_found_to_trap_one_electron_stably_with_nothing_added_in_hse06": "5 of 5", "level_of_that_electron_above_valence_edge_in_hse06_ev": {"mean": 5.04, "standard_deviation": 0.13, "sites": 5}}, "run_times": ["a batch of r²SCAN relaxations in our DFT code, 100 runs (108 atoms): 16 to 954 s each on 16 vCPUs (AMD EPYC).", "a batch of HSE06 relaxations in our DFT code, 41 runs (108 atoms): 50 to 1,930 s each on 16 vCPUs (AMD EPYC).", "a batch of HSE06 single points in our DFT code, 6 runs (108 atoms): 387 to 631 s each on 16 vCPUs (AMD EPYC, Intel Xeon)."]}